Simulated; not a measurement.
{"formula": "Be2TeSe", "space_group": "I-42d", "property": "point defect", "of": {"defect": "Te vacancy"}, "method": {"name": "DD-RSH-CAM supercell at one k-point, with the atoms held where r²SCAN left them after a search in PBEsol, and corrected for its size", "program": "VASP 6.6.1, with our DFT code for the band gap and the permittivities, and pydefect 0.10.1 for the correction", "known_error": "Seven anion vacancies' levels were 0.2 eV from measured ones on average."}, "notes": ["VASP then ran DD-RSH-CAM on six of the defect's structures and on the perfect cell, with the atoms held. Those are the states that were stable in r²SCAN or might become so, and the hybrid hasn't tested any other charge. The valence-band top is the perfect cell's highest level, moved by r²SCAN's step from its k-point to the true top, and the gap of 3.3 eV is DD-RSH-CAM's by our DFT code. These values leave out spin–orbit coupling, which narrows the ground state's gap by 0.19 eV. DD-RSH-CAM's share of exact exchange falls from 100% at short range to 16% at long range, which is the inverse of the crystal's electronic permittivity, and is half way between at 0.4 Å.", "The remaining notes are on the crystal's structure and ground state.", "The gap in r²SCAN is typically 20 to 30% too narrow, by our tests.", "With spin–orbit coupling a gap in r²SCAN is usually too narrow, so it needn't be nearer the real one than the gap without."], "caution": "Some of these results are doubtful; see the notes after them.", "structure": {"cell": {"a": 5.412, "c": 10.811}, "sites": [["Be", "8d", 0.2779, 0.25, 0.125], ["Te", "4a", 0, 0, 0], ["Se", "4b", 0, 0, 0.5]], "relaxed_in": "r²SCAN", "starting_structure": "a calculated one from the Alexandria database"}, "values": {"host_band_gap_eV": 3.27, "stable_charges": [2, 1, 0, -2], "transition_levels": [{"charges": "+2/+1", "above_valence_band_eV": 1.78, "below_conduction_band_eV": 1.49}, {"charges": "+1/0", "above_valence_band_eV": 1.99, "below_conduction_band_eV": 1.29}, {"charges": "0/-2", "above_valence_band_eV": 2.67, "below_conduction_band_eV": 0.6}]}, "ground_state": {"method": "r²SCAN", "program": "our DFT code", "energy_above_hull_meV_per_atom": 28, "magnetic_order": "none"}, "notes_on_the_results": {"notes": ["Charges from +2 to −4 were calculated, in a supercell of 48 atoms whose images lie 10.1 Å apart. There, at one mean-value k-point, away from Γ, VASP relaxed 20 defect structures with PBEsol, and then, with r²SCAN, the best at each charge that the defect held. A relaxation stops, often at its first step in the second functional, once it is predicted to gain under 4 meV more in the first or 8 meV in the second, and that gain is counted. One that runs out of steps may have up to 50 meV left. The size correction (after Kumagai and Oba) uses a static permittivity of 8.0.", "As the Fermi level rises through the gap, the defect's charge goes from +2 to +1, then 0, then −2. (+2/+1) lies 1.78 eV above the valence-band top and 1.49 eV below the conduction-band bottom. (+1/0) lies 1.99 eV above the valence-band top and 1.29 eV below the conduction-band bottom. (0/−2) lies 2.67 eV above the valence-band top and 0.60 eV below the conduction-band bottom. It takes more than one electron at once (negative U), and there the charge −1 lies 0.30 eV higher.", "Counting from the valence-band top, the study from r²SCAN's energies, in HSE06's gap of 3.0 eV, has (+2/+1) at 1.47 eV; (+1/0) at 1.69 eV; (0/−2) at 2.43 eV. That puts (+2/+1) 1.49 eV, (+1/0) 1.27 eV and (0/−2) 0.52 eV below HSE06's conduction-band bottom.", "At a charge of +2, its 4 nearest Be (at first 2.43 Å away) move about 0.5 Å outwards. At a charge of +1, with one unpaired electron and 70% of the atoms' spin on four Be, its 4 nearest Be (at first 2.43 Å away) move about 0.2 Å outwards. At a charge of 0, its 4 nearest Be (at first 2.43 Å away) move about 0.15 Å inwards. At a charge of −2, one Be atom nearby moves 2.7 Å, into the empty site, and then has 3 Be at 2.10 to 2.18 Å.", "At a charge of −2 it has in effect become Be on Te's site beside a vacancy of Be. No barrier to that change was calculated, so a plain vacancy may persist, with other levels. Only the nearest neighbours are listed, so longer bonds may be left out.", "The charge +1 is stable by only 0.10 eV, which is within this method's error, so it may not be stable at all."]}, "run_times": {"this_property": ["Our DFT code, r²SCAN DFPT permittivity and Born charges with their ground state (8 atoms, 5×5×5 k-mesh, further k-points of its own for the field's response): 13 s on 16 vCPUs (AMD EPYC).", "Our DFT code, RPA@r²SCAN dielectric matrix at one q-point with its ground state (8 atoms, 4 k-points, 661 empty bands, 150 eV screening cutoff): 12 s on 16 vCPUs (AMD EPYC).", "Our DFT code, DD-RSH-CAM single point (8 atoms, 75 k-points): 25 s on 16 vCPUs (AMD EPYC).", "Our DFT code, DD-RSH-CAM's screened stand-in single point with band energies (8 atoms, 75 k-points, bands at 1 k-point): 36 s on 16 vCPUs (AMD EPYC).", "Our DFT code, r²SCAN single point (8 atoms, 75 k-points): 6 s on 4 vCPUs (Intel Xeon Platinum 8375C).", "Our DFT code, HSE06 single point with band energies (8 atoms, 75 k-points, bands at 1 k-point): 41 s on 16 vCPUs (AMD EPYC).", "Our DFT code, r²SCAN single point with band energies (8 atoms, 147 k-points, bands at 4 k-points): 9 s on 4 vCPUs (AMD EPYC).", "Our DFT code, r²SCAN DFPT Γ-point phonons, permittivity and Born charges with their ground state (8 atoms, 5×5×5 k-mesh, further k-points of its own for the field's response): 16 s on 16 vCPUs (AMD EPYC).", "pydefect, finite-size charge corrections, 27 runs: 2 to 3 s each on 4 vCPUs (AMD EPYC), summing to 59 s.", "Its runs, timed or not, include those on the perfect crystal, and the semilocal search for the defect's structures."]}}